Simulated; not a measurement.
{"material": "amorphous Y₅₅Zr₂₅Al₂₀ oxide", "family": "amorphous high-κ oxides", "design": {"base": "Y", "second": "Zr", "second_percent": 25, "third": "Al", "third_percent": 20, "fourth": null, "fourth_percent": 0, "nitrogen": 0}, "nominal_atomic_percent": {"Al": 7.62, "O": 61.9, "Y": 20.95, "Zr": 9.52}, "method": "One cell of this glass, which learned potentials quenched from the melt and DFT then relaxed. One cell's values scatter about the glass's. Springs kept the hot anions from pairing. So fast a quench leaves more disorder than a real glass has, and the composition may really crystallise or unmix. VASP then calculated the cells in r²SCAN+rVV10 at one k-point, without spin. A cell counts as relaxed if no force is over 0.15 eV/Å. A learned potential proposes how the ions follow a strain or a field, and directions in which it slides are pinned. That can leave one cell's modulus a fifth too high. The moduli are Voigt's averages, an upper bound. Neighbours are counted within 1.32 times the cation's usual distance to its three nearest anions, and their means are over the cations. The mean bond length averages each kind of bond's median. The formation energy is from the elements' crystals and molecules, whose runs had their own cutoff and k-meshes, with no correction. The electrons' responses are plain r²SCAN's. The spectrum is of independent electrons on a finer mesh, with the empty bands raised by HSE06's shift. Tauc's line is fitted where α is 30,000 to 200,000 per cm, and no gap is given where it ends well below the cells' lowest transitions. The index is at 633 nm, from ε∞ in a finite field, with that spectrum's dispersion.", "check_against_measurements": {"summary": "Against measurements on dense films and bulk glasses of oxides and oxynitrides, this method's mean error, and its root-mean-square error in a change, were: density 1% low and 5% (45 cases); Young's modulus 18% low and 21% (29 cases); index 1% high and 3% (34 cases); dielectric constant κ 3% low and 37% (76 cases); Tauc gap 13% low and 23% (31 cases, and 1 with no value). Over amorphous materials of all sorts, they were 1% high and 2% for 50 bond lengths, and 1% high and 13% for 53 coordination numbers. No formation energy or thermal conductivity was compared.", "properties": {"density": {"bar": "met", "least_change_taken_as_resolved": "12%"}, "Young's modulus": {"bar": "missed, with an error in a change of 21% (23% among films), against a bar of 11% and 64% for predicting no change", "least_change_taken_as_resolved": "26%"}, "refractive index": {"bar": "missed, with an error in a change of 4.1% among films, against a bar of 3.5% and 19% for predicting no change", "least_change_taken_as_resolved": "7%"}, "dielectric constant κ": {"bar": "missed, with an error in a change of 37% (45% among films), against a bar of 15% and 90% for predicting no change", "least_change_taken_as_resolved": "57%"}, "Tauc gap": {"bar": "missed, with an error in a change of 23%, against a bar of 9% and 39% for predicting no change", "least_change_taken_as_resolved": "26%"}, "mean bond length": {"bar": "missed, with an error in a change of 2.7% among films, against a bar of 2% and 22% for predicting no change", "least_change_taken_as_resolved": "4%"}, "mean coordination number": {"bar": "missed, with an error in a change of 13% (15% among films), against a bar of 10% and 69% for predicting no change", "least_change_taken_as_resolved": "17%"}}}, "atoms_in_the_cell": {"Al": 7, "O": 62, "Y": 21, "Zr": 10}, "density_g_per_cm3": 4.944, "youngs_modulus_gpa": 131.322, "mean_coordination": 6.026, "mean_bond_length_angstrom": 2.182, "formation_energy_ev_per_atom": -3.679, "static_dielectric_constant": 18.357, "refractive_index": 1.995, "tauc_gap_ev": 5.258, "bulk_modulus_gpa": 122.183, "shear_modulus_gpa": 49.71, "electronic_dielectric_constant": 3.867, "hse06_gap_between_levels_at_gamma_ev": 5.13, "failures": [], "structure_from_the_learned_potential": {"cubic_cell_side_angstrom": 11.016, "positions_angstrom": {"Al": [[10.214, 10.379, 0.264], [1.703, 6.092, 3.207], [8.627, 4.696, 10.285], [1.267, 7.83, 0.642], [6.656, 6.75, 3.873], [1.357, 9.128, 4.728], [5.105, 1.057, 2.691]], "O": [[0.007, 10.057, 3.97], [2.72, 1.773, 7.519], [2.062, 2.029, 4.876], [10.618, 1.989, 3.483], [0.606, 6.813, 1.955], [5.153, 10.664, 4.018], [3.714, 4.418, 5.326], [4.946, 5.334, 10.617], [10.003, 6.068, 10.759], [5.519, 2.456, 7.324], [7.764, 5.61, 0.575], [10.265, 9.324, 8.003], [4.601, 2.082, 4.216], [6.04, 5.854, 2.388], [4.436, 2.508, 9.929], [8.005, 1.649, 8.566], [6.107, 5.595, 5.114], [4.906, 8.062, 9.944], [7.477, 9.944, 7.327], [1.574, 10.051, 6.316], [2.071, 2.432, 2.053], [2.166, 4.813, 8.387], [9.119, 0.784, 5.879], [2.544, 10.241, 3.998], [9.021, 10.574, 9.997], [0.294, 7.884, 5.561], [2.428, 7.544, 4.073], [7.955, 7.545, 2.78], [10.947, 6.698, 8.361], [10.944, 8.79, 0.005], [0.404, 0.659, 0.398], [1.935, 6.662, 10.482], [7.731, 7.516, 5.471], [10.807, 1.219, 7.977], [6.596, 0.383, 1.793], [2.729, 7.405, 7.29], [10.079, 3.755, 9.72], [2.431, 8.987, 1.233], [8.836, 1.914, 1.291], [9.849, 6.273, 3.822], [7.754, 8.216, 0.238], [5.035, 2.797, 1.878], [10.887, 3.312, 6.251], [9.532, 4.403, 2.095], [7.482, 7.552, 8.546], [7.887, 9.909, 3.913], [7.929, 4.952, 8.659], [2.938, 0.031, 9.576], [5.479, 7.912, 6.924], [8.183, 4.435, 6.149], [1.223, 4.694, 4.221], [2.967, 5.113, 2.357], [1.446, 3.475, 10.675], [3.796, 0.189, 1.791], [5.76, 10.808, 9.71], [7.578, 2.864, 3.822], [5.303, 5.443, 7.657], [9.231, 10.247, 1.698], [5.331, 7.895, 4.223], [7.365, 3.342, 10.669], [5.485, 8.631, 1.456], [4.853, 10.556, 7.066]], "Y": [[3.554, 0.471, 5.493], [7.084, 3.762, 1.846], [9.906, 4.171, 4.442], [9.243, 3.217, 7.696], [1.369, 1.497, 9.407], [0.227, 0.966, 5.635], [7.549, 1.131, 10.711], [3.94, 8.968, 2.986], [5.937, 3.843, 9.04], [3.525, 3.732, 0.546], [6.04, 3.421, 5.394], [4.089, 9.964, 11.014], [4.105, 6.62, 5.65], [9.372, 7.965, 9.564], [10.829, 2.784, 1.289], [9.453, 8.351, 4.46], [3.702, 6.45, 8.988], [6.358, 9.522, 5.445], [8.697, 0.96, 3.353], [2.007, 3.697, 6.523], [1.612, 0.295, 2.34]], "Zr": [[6.113, 6.837, 0.556], [0.662, 5.225, 9.664], [6.069, 9.044, 8.461], [3.0, 3.407, 3.604], [4.462, 1.057, 8.462], [9.058, 0.045, 7.854], [7.156, 6.183, 6.988], [7.405, 9.442, 1.92], [9.483, 6.352, 1.817], [0.875, 8.269, 7.361]]}}, "structure_relaxed_by_dft": {"cubic_cell_side_angstrom": 10.997, "positions_angstrom": {"Al": [[10.199, 10.361, 0.254], [1.698, 6.09, 3.206], [8.619, 4.697, 10.277], [1.26, 7.821, 0.643], [6.652, 6.746, 3.858], [1.36, 9.102, 4.726], [5.097, 1.061, 2.684]], "O": [[0.015, 10.027, 3.954], [2.701, 1.772, 7.502], [2.064, 2.031, 4.858], [10.649, 1.924, 3.44], [0.591, 6.824, 1.973], [5.153, 10.668, 4.024], [3.718, 4.415, 5.313], [4.954, 5.316, 10.578], [10.0, 6.06, 10.752], [5.493, 2.427, 7.292], [7.765, 5.616, 0.582], [10.231, 9.297, 7.982], [4.605, 2.093, 4.198], [6.036, 5.837, 2.385], [4.451, 2.492, 9.916], [7.971, 1.657, 8.544], [6.108, 5.6, 5.101], [4.874, 8.053, 9.933], [7.462, 9.92, 7.322], [1.552, 10.027, 6.32], [2.077, 2.441, 2.035], [2.183, 4.783, 8.385], [9.107, 0.753, 5.849], [2.54, 10.236, 4.023], [9.002, 10.569, 9.978], [0.29, 7.854, 5.545], [2.423, 7.539, 4.07], [7.936, 7.54, 2.761], [10.916, 6.659, 8.331], [10.928, 8.776, 10.98], [0.406, 0.656, 0.394], [1.934, 6.653, 10.472], [7.723, 7.514, 5.46], [10.775, 1.225, 7.963], [6.578, 0.388, 1.789], [2.717, 7.378, 7.263], [10.064, 3.739, 9.731], [2.419, 8.976, 1.246], [8.807, 1.914, 1.29], [9.788, 6.235, 3.836], [7.719, 8.224, 0.216], [5.031, 2.798, 1.878], [10.871, 3.292, 6.235], [9.533, 4.379, 2.085], [7.455, 7.545, 8.538], [7.871, 9.895, 3.899], [7.933, 4.971, 8.653], [2.921, 0.029, 9.557], [5.468, 7.88, 6.917], [8.163, 4.415, 6.145], [1.22, 4.686, 4.208], [2.962, 5.126, 2.346], [1.45, 3.468, 10.66], [3.775, 0.192, 1.816], [5.74, 10.793, 9.703], [7.608, 2.875, 3.826], [5.295, 5.411, 7.626], [9.225, 10.224, 1.692], [5.331, 7.894, 4.214], [7.365, 3.35, 10.653], [5.468, 8.618, 1.458], [4.832, 10.507, 7.071]], "Y": [[3.564, 0.492, 5.491], [7.081, 3.75, 1.847], [9.869, 4.137, 4.431], [9.234, 3.215, 7.69], [1.365, 1.505, 9.387], [0.241, 0.956, 5.637], [7.521, 1.133, 10.686], [3.929, 8.974, 2.988], [5.946, 3.822, 9.007], [3.526, 3.729, 0.536], [6.032, 3.428, 5.388], [4.067, 9.959, 0.017], [4.104, 6.612, 5.631], [9.346, 7.938, 9.545], [10.813, 2.771, 1.267], [9.44, 8.348, 4.446], [3.7, 6.428, 8.964], [6.356, 9.506, 5.442], [8.691, 0.945, 3.345], [2.005, 3.708, 6.5], [1.565, 0.314, 2.383]], "Zr": [[6.102, 6.83, 0.549], [0.664, 5.216, 9.654], [6.039, 9.034, 8.456], [3.002, 3.41, 3.582], [4.447, 1.045, 8.452], [9.038, 0.042, 7.834], [7.141, 6.184, 6.975], [7.389, 9.431, 1.905], [9.469, 6.332, 1.826], [0.868, 8.246, 7.351]]}}, "run_times": ["melt and quench on the learned potential PET-MAD-S 1.6 (with VASP's single points, to correct its pressure), 6 runs (97 to 100 atoms): 4,149 to 9,472 s each on 4 vCPUs (AMD EPYC, Intel Xeon).", "r²SCAN+rVV10 relaxation in VASP, 6 runs (97 to 100 atoms): 246 to 527 s each on 16 vCPUs (AMD EPYC, Intel Xeon).", "r²SCAN response to a field in VASP, 4 runs (97 to 100 atoms): 1,371 to 2,476 s each on 16 vCPUs (AMD EPYC, Intel Xeon).", "r²SCAN+rVV10 force constants in VASP, 4 runs (97 to 100 atoms): 572 to 914 s each on 16 vCPUs (AMD EPYC, Intel Xeon).", "r²SCAN+rVV10 elastic constants in VASP, 6 runs (97 to 100 atoms): 597 to 1,065 s each on 16 vCPUs (AMD EPYC, Intel Xeon).", "HSE06 levels in VASP, 4 runs (97 to 100 atoms): 303 to 348 s each on 16 vCPUs (AMD EPYC).", "r²SCAN optical spectrum in VASP, 4 runs (97 to 100 atoms): 469 to 873 s each on 16 vCPUs (AMD EPYC, Intel Xeon)."]}